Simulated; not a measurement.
{"formula": "C10H8AgCuN5O8", "space_group": "P-1", "property": "effective masses", "method": {"name": "r²SCAN+rVV10 without spin–orbit coupling or phonons, as the bare bands' conductivity masses, averaged over each edge's carriers at 300 K", "program": "The DFT code and BoltzTraP2 26.3.1"}, "notes": ["A carrier's mass is the harmonic mean over directions.", "The distance to the next band is the least at one k-point, among the states within 0.1 eV of the edge.", "A density-of-states mass is that of one band with both spins which would hold as many carriers.", "The moments are held in their order, which a real crystal may have lost at 300 K. Another order, even of nearly the same energy, can halve or double a heavy mass.", "Values are capped at 50 mₑ. A heavier mass is only rough, and the interpolation's noise can make it far too light.", "Coordinates of k are in the reciprocal axes of the conventional cell.", "The remaining notes are on the crystal's structure and ground state.", "Without a U, the gap in r²SCAN+rVV10 of a compound with moments on an open d shell can be several times too narrow.", "r²SCAN+rVV10 can choose the wrong magnetic order, or give one to a crystal that really has none."], "caution": "Some of these results are doubtful; see the notes after them.", "structure": {"cell": {"a": 6.051, "b": 8.302, "c": 13.549, "alpha": 78.68, "beta": 88.21, "gamma": 88.09}, "sites": [["Ag", "2i", 0.0555, 0.8009, 0.7411], ["Cu", "1a", 0, 0, 0], ["Cu", "1h", 0.5, 0.5, 0.5], ["C", "2i", 0.0014, 0.1305, 0.5769], ["C", "2i", 0.0982, 0.7221, 0.4704], ["C", "2i", 0.1449, 0.5426, 0.1897], ["C", "2i", 0.1535, 0.3139, 0.9434], ["C", "2i", 0.1722, 0.7015, 0.1362], ["C", "2i", 0.1796, 0.4736, 0.8908], ["C", "2i", 0.2934, 0.9177, 0.3122], ["C", "2i", 0.3161, 0.2217, 0.0173], ["C", "2i", 0.3916, 0.7702, 0.3578], ["C", "2i", 0.3895, 0.2946, 0.6755], ["O", "2i", 0.2198, 0.9276, 0.8681], ["O", "2i", 0.2638, 0.0754, 0.0578], ["O", "2i", 0.3135, 0.4239, 0.6179], ["O", "2i", 0.2979, 0.2236, 0.754], ["O", "2i", 0.3461, 0.2983, 0.4113], ["O", "2i", 0.3659, 0.8627, 0.5981], ["O", "2i", 0.4864, 0.29, 0.0333], ["O", "2i", 0.4925, 0.2778, 0.2654], ["N", "2i", 0.0218, 0.7716, 0.0711], ["N", "2i", 0.0296, 0.5446, 0.8241], ["N", "2i", 0.0973, 0.968, 0.3456], ["N", "2i", 0.294, 0.6749, 0.4374], ["N", "2i", 0.4911, 0.2376, 0.3593], ["H", "2i", 0.0217, 0.6449, 0.5353], ["H", "2i", 0.1621, 0.0918, 0.5511], ["H", "2i", 0.2659, 0.4817, 0.2428], ["H", "2i", 0.3143, 0.7728, 0.1449], ["H", "2i", 0.2817, 0.027, 0.8274], ["H", "2i", 0.3214, 0.5434, 0.9025], ["H", "2i", 0.3436, 0.8551, 0.8976], ["H", "2i", 0.3723, 0.9972, 0.2488]], "relaxed_in": "r²SCAN+rVV10", "starting_structure": "a measured one from the Crystallography Open Database"}, "values": {"electron_mass_mₑ": "over 50", "electron_masses_by_direction_mₑ": {"at 6° from the normal to the bc plane": "over 50", "at 9° from the normal to the ac plane": "over 50", "at 4° from c": "over 50"}, "electron_density_of_states_mass_mₑ": 10, "effective_density_of_conduction_states_at_300_K_per_cm3": 8.5e+20, "conduction_bottom_at": "zone-boundary point k = (0.5, 0, 0.5)", "distance_to_the_next_conduction_band_of_its_spin_eV": 0.22, "distance_to_the_conduction_bottom_of_the_other_spin_eV": 0.2, "hole_mass_mₑ": 18, "hole_masses_by_direction_mₑ": {"along b": 6.9, "at 6° from the normal to the ab plane": "over 50", "at 5° from the normal to the bc plane": "over 50"}, "hole_density_of_states_mass_mₑ": 6.9, "effective_density_of_valence_states_at_300_K_per_cm3": 4.6e+20, "valence_top_at": "zone-boundary point k = (0.5, 0.5, 0)", "distance_to_the_next_valence_band_of_its_spin_eV": 0.26, "distance_to_the_valence_top_of_the_other_spin_eV": 0.21}, "ground_state": {"method": "r²SCAN+rVV10", "program": "dft", "energy_above_hull_meV_per_atom": 330, "magnetic_order": "ferromagnetic", "kind_of_order_is_decided_in_this_method": false}, "notes_on_the_results": {"notes": ["The conduction band comes within 0.02 eV of its bottom at the zone-boundary point k = (0.5, 0.5, 0) too.", "Electrons, whose edge lies at the zone-boundary point k = (0.5, 0, 0.5): 68 mₑ at 6° from the normal to the bc plane, 430 at 9° from the normal to the ac plane and 1900 at 4° from c, with a harmonic mean of 170. Their band comes within 0.02 eV of that edge at the zone-boundary point k = (0.5, 0.5, 0), where the gap counts as direct. Their density-of-states mass, that of one band with both spins which would hold as many carriers as all their valleys do, is 10.5 mₑ. At the edge's own wavevector, the next band of its spin lies 0.23 eV higher. Among the states within 0.1 eV of the edge, that vertical distance falls to about 0.22 eV. The other spin's edge lies about 0.20 eV higher.", "Holes, whose edge lies at the zone-boundary point k = (0.5, 0.5, 0): 6.91 mₑ along b, 58 at 6° from the normal to the ab plane and 950 at 5° from the normal to the bc plane, with a harmonic mean of 18.4. Their density-of-states mass, that of one band with both spins which would hold as many carriers as all their valleys do, is 6.92 mₑ. At the edge's own wavevector, the next band of its spin lies 0.38 eV lower. Among the states within 0.1 eV of the edge, that vertical distance falls to about 0.26 eV. The other spin's edge lies about 0.21 eV lower.", "HSE06 puts a band edge in another valley, so the masses may differ from these.", "HSE06 puts the conduction bottom in the other spin, so the electrons' masses may differ from these.", "The gap of these bands, 1.29 eV, is well under HSE06's, 2.99, but HSE06 can overstate the gaps of such compounds, so either may be the nearer.", "The remaining notes are on the crystal's structure and ground state.", "Its volume ends 7% smaller than in the measured structure from which it began.", "The magnetic order is undecided, since the lowest states are too close to rank with confidence."], "on_the_method": {"known_error": "We have no test on magnets or on bands as narrow as its electrons' and holes', whose masses depend strongly on the functional, and whose real carriers often hop as small polarons."}}, "run_times": {"this_property": ["r²SCAN+rVV10 single point with band energies, 4 runs (66 atoms, 72 k-points, spin-polarised): from 82 s (bands at 50 k-points) to 5.5 min (bands at 320 k-points) on 16 vCPUs (AMD EPYC), summing to 16 min.", "BoltzTraP2, band interpolation and Boltzmann transport (66 atoms, 13 bands, 227 irreducible k-points): 6 s on 4 vCPUs (Intel Xeon).", "Together these used 4.3 vCPU-hours."]}}